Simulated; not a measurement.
{"formula": "OsP2", "space_group": "Pnnm", "property": "relaxed structure and ground state", "method": {"name": "PBE", "program": "VASP 6.6.1", "in_general": "The crystal is relaxed with density functional theory in VASP, a plane-wave PAW code, using PBE, a GGA functional, with spin. DFT starts from a learned potential's guess (PET-MAD or PET-OMat) where that lies near the starting structure, and from the starting structure too where the guess goes far. A few collinear magnetic orders are tried wherever a moment survives, and the relaxation keeps the starting symmetry unless such an order lowers it. All this is at 0 K, for perfectly ordered crystals, without zero-point energy, spin–orbit coupling, a Hubbard U or long-range dispersion forces. VASP gives the energies, forces and stresses, and our own optimiser moves the atoms and the cell, with the stress corrected for the finite cutoff."}, "structure": {"cell": {"a": 5.129, "b": 5.934, "c": 2.947}, "sites": [["Os", "2a", 0, 0, 0], ["P", "4g", 0.1626, 0.3721, 0]], "relaxed_in": "PBE", "starting_structure": "a measured one from the Crystallography Open Database", "before_relaxation": {"space_group": "Pnnm", "cell": {"a": 5.101, "b": 5.902, "c": 2.918}, "sites": [["Os", "2a", 0, 0, 0], ["P", "4g", 0.1634, 0.3723, 0]]}}, "values": {"volume_Å3_per_atom": 14.95, "density_g_per_cm3": 9.34, "formation_energy_eV_per_atom": -0.542, "band_gap_eV": 0.76, "least_direct_gap_eV": 1.05, "magnetic_order": "none"}, "measured": ["Measured at an unlisted temperature: a = 5.101 Å, b = 5.902 Å and c = 2.918 Å (Acta Chemica Scandinavica A 31, 253, 1977; COD 9009916). The relaxed volume is 2.1% larger. In the measured cell, the relaxed fractional coordinates put every atom within 0.01 Å of its measured place."], "notes_on_the_results": {"notes": ["Relaxed OsP₂: space group Pnnm, 6 atoms in the primitive cell, 14.95 Å³ per atom, 9.34 g/cm³", "Neighbours: Os has 6 P (2 at 2.36 and 4 at 2.40 Å) and 2 Os at 2.95 Å [OsP₆ octahedron, angles 76 to 104°]. P has 1 P at 2.26 Å and 3 Os (1 at 2.36 and 2 at 2.40 Å).", "Formation energy: −0.542 eV per atom, from hcp Os (space group P6_3/mmc) and black P (space group Cmce; measured enthalpies start from red P or else from white P, which lies higher).", "Magnetism: no moments survive from a start with parallel spins.", "Band gap (PBE): 0.76 eV, indirect, from a point near k = (0, 0.37, 0.19) to a point near k = (0, 0, 0.17). The least direct gap is 1.05 eV, at a point near k = (0, 0, 0.07). Here k is in the reciprocal axes of the conventional cell."]}, "run_times": {"this_calculation": ["The learned potential PET-MAD, first guess at the structure, which DFT may not use (6 atoms): 11 s on 4 vCPUs (AMD EPYC).", "VASP, PBE single point, 3 runs (6 atoms): from 11 s (60 k-points, spin-polarised, light settings) to 15 s (224 k-points) on 16 vCPUs, summing to 41 s.", "The learned potential PET-OMat, finite-difference Hessian to precondition DFT's relaxation (6 atoms): 10 s on 4 vCPUs (AMD EPYC).", "VASP, PBE relaxation (6 atoms, 108 k-points, 4 steps): 46 s on 16 vCPUs (AMD EPYC).", "VASP, PBE single point with band energies (6 atoms, 224 k-points, bands at 295 k-points): 47 s on 16 vCPUs (AMD EPYC).", "Together these used 37 vCPU-minutes."]}}